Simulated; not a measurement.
{"formula": "RbPb2F5", "space_group": "Immm", "property": "Bader charges", "method": {"name": "r²SCAN, with Bader's analysis of the density", "program": "our DFT code", "known_error": "In our tests on over 100 crystals, our DFT code's and VASP's mean charges of an element differed by 0.01 e in the median, and by about 0.3 e at most, in perchlorates, where our DFT code's match a calculation with all the electrons."}, "notes": ["A Bader charge is not an oxidation state: in a salt it's usually smaller, and in an alloy it also counts how the atoms share the space.", "Our own script averages the atoms' charges, and gives any maximum of the density on a bond between two like atoms of a non-metal or metalloid to those atoms.", "The values leave out spin–orbit coupling.", "The remaining notes are on the crystal's structure and ground state.", "Without spin–orbit coupling, the gap in r²SCAN of a halide of Tl or Pb is typically about 10% too narrow.", "With spin–orbit coupling a gap in r²SCAN is usually too narrow, so it needn't be nearer the real one than the gap without."], "values": {"mean_charges_e": {"Rb": 0.91, "Pb": 1.57, "F": -0.81}, "mean_basin_volumes_Å3": {"Rb": 26.1, "Pb": 21.2, "F": 16.2}}, "structure": {"cell": {"a": 3.695, "b": 6.33, "c": 12.771}, "sites": [["Rb", "2a", 0, 0, 0], ["Pb", "4j", 0.5, 0, 0.3207], ["F", "2d", 0.5, 0, 0.5], ["F", "8l", 0, 0.2579, 0.3514]], "relaxed_in": "r²SCAN", "starting_structure": "a calculated one from the Alexandria database"}, "ground_state": {"method": "r²SCAN", "program": "our DFT code", "energy_above_hull_meV_per_atom": 45, "magnetic_order": "none"}, "run_times": {"this_property": ["Our DFT code, r²SCAN single point with Bader charges (8 atoms, 240 k-points): 15 s on 4 vCPUs (Intel Xeon)."]}}